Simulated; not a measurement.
{"formula": "CaPbCdCl6", "space_group": "P-31c", "property": "band gap", "method": {"name": "HSE06, without phonons or spin–orbit coupling, but for the values that name the coupling", "program": "dft", "known_error": "In our tests on ten halides of Tl or Pb, HSE06 without spin–orbit coupling missed the measured gap by 0.3 eV on average, either way."}, "notes": ["HSE06's band edges were sought on its k-mesh, at points where the ground state's bands lie at or near their edges, and where its own levels pointed to a narrower gap. So a place that symmetry doesn't fix is usually taken from those bands, and is only rough.", "The change that spin–orbit coupling makes to the gap is from HSE06 made self-consistent with it.", "In our tests on five halides of Tl or Pb, HSE06's gap with the coupling was 0.4 to 1.0 eV narrower than the measured one.", "Coordinates of k are in the reciprocal axes of the conventional cell."], "structure": {"cell": {"a": 6.851, "c": 12.317}, "sites": [["Ca", "2c", "1/3", "2/3", 0.25], ["Pb", "2b", 0, 0, 0], ["Cd", "2d", "2/3", "1/3", 0.25], ["Cl", "12i", 0.0106, 0.3585, 0.6287]], "relaxed_in": "r²SCAN+rVV10", "starting_structure": "a calculated one from the Alexandria database"}, "values": {"band_gap_eV": 4.71, "gap_type": "indirect", "valence_top_at": "near k = (0.33, 0.33, 0.42)", "conduction_bottom_at": "M", "least_direct_gap_eV": 4.84, "least_direct_gap_at": "Γ", "band_gap_with_spin_orbit_eV": 4.12, "gap_type_with_spin_orbit": "direct, or nearly so", "least_direct_gap_with_spin_orbit_eV": 4.12}, "ground_state": {"method": "r²SCAN+rVV10", "program": "dft", "energy_above_hull_meV_per_atom": 34, "band_gap_eV": 4.12, "band_gap_with_spin_orbit_eV": 3.55, "magnetic_order": "none"}, "run_times": {"this_property": ["HSE06 single point with band energies, 2 runs (18 atoms, 12 k-points): 28 s (bands at 4 k-points) and 50 s (bands at 1 k-point) on 16 vCPUs (Intel Xeon).", "HSE06+SOC single point with band energies (18 atoms, 12 k-points, bands at 1 k-point): 88 s on 32 vCPUs (Intel Xeon).", "Together these used 68 vCPU-minutes."]}}